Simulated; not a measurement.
{"formula": "CrMnPt14", "space_group": "P4/mmm", "property": "magnetocrystalline anisotropy and orbital moments", "method": {"name": "r²SCAN with spin–orbit coupling, in the projected form, by second variation, summed by tetrahedra", "program": "dft", "known_error": "On 20 ferromagnetic metals in our tests, given their measured structures and orders, it had the measured easy direction for 16 and the anisotropy constant within a factor of two for 10, but another order can reverse its sign. r²SCAN has no unique form for spins that can tilt. On 60 random magnets with small cells, in the DFT code but with smearing, older PAW data and coarser k-meshes, the spin–orbit part in its multicollinear form, which we trust less, differed from the projected form's by a median of 21%, and had the other sign for 6. In the projected form, second variation came within 10% of self-consistent runs for 56 of the 58 of those that had both."}, "notes": ["In the calculated order, spins are opposed in all of the Cr–Mn pairs at 3.91 Å and in none of the Cr–Cr pairs at 5.53 Å. The real crystal's pattern can be another.", "With so heavy an element, second variation can be a third off a self-consistent result.", "The anisotropy is for 0 K, and includes the dipolar energy. We haven't tested the orbital moments against measurements.", "An element's sites are numbered as they come in the structure.", "The remaining notes are on the crystal's structure and ground state.", "r²SCAN puts the magnetic metals Cr, Fe and Co too low in energy beside many of their compounds, so one that has been made can seem unstable, most of all where that element is among its competing phases.", "r²SCAN can give a metal moments that are too large, or that the real one lacks, and can choose the wrong order."], "caution": "The crystal's structure or ground state is in some doubt; see the notes after the results.", "values": {"anisotropy_constant_MJ_per_m3": -0.56, "anisotropy_energy_meV_per_magnetic_atom": -0.42, "easy_plane_at_right_angles_to": "c", "direction_is_clear_of_the_k_point_error": true, "spin_magnetisation_T": 0.11, "orbital_moments_μB": {"spins along c": {"Cr": 0.097, "Mn": 0.035, "Pt1": 0.075, "Pt2": 0.052, "Pt3": 0.024, "Pt4": 0.038, "Pt5": 0.024}, "spins along [110]": {"Cr": 0.118, "Mn": 0.04, "Pt1": 0.094, "Pt2": 0.065, "Pt3": 0.017, "Pt4": 0.043, "Pt5": 0.026}}}, "structure": {"cell": {"a": 5.533, "c": 7.888}, "sites": [["Cr", "1a", 0, 0, 0], ["Mn", "1c", 0.5, 0.5, 0], ["Pt", "1b", 0, 0, 0.5], ["Pt", "1d", 0.5, 0.5, 0.5], ["Pt", "2e", 0, 0.5, 0.5], ["Pt", "2f", 0, 0.5, 0], ["Pt", "8r", 0.2493, 0.2493, 0.2434]], "relaxed_in": "r²SCAN", "starting_structure": "a calculated one from the Alexandria database"}, "ground_state": {"method": "r²SCAN", "program": "dft", "energy_above_hull_meV_per_atom": 12, "magnetic_order": "ferrimagnetic", "kind_of_order_is_decided_in_this_method": false}, "notes_on_the_results": {"notes": ["Spin–orbit coupling is added to the collinear state by second variation. In r²SCAN the spin moments within atomic spheres are Cr −3.04, Mn 4.05, Pt1 −0.19, Pt2 0.28, Pt3 0.08, Pt4 0.14, Pt5 0.11 μB. The magnetic atoms are taken to be those of Cr and Mn.", "The spins lie in the plane at right angles to c. Along c they cost 0.42 meV per magnetic atom more, so K = −0.56 MJ/m³, to within about 0.10 from the k-points and how they are summed.", "In meV per magnetic atom, the energy along [110] less that along c is made of −0.354 from spin–orbit coupling in second variation with smearing, −0.088 from removing the smearing and +0.021 from the dipolar fields between the atoms (without a sample's shape). Half the change in each element's spin–orbit energy is Cr −0.022, Mn −0.101, Pt −0.684. That splits what two elements cause together equally between them, and would add up to the first part if second order were exact. Here the shares add up to −0.807, which is far from it, so they are at best a rough guide to which element causes the anisotropy.", "Orbital moments are means over a site's atoms, projected on orthogonalised (Löwdin) atomic orbitals, in second variation, and positive where parallel to the atom's spin.", "The anisotropy field 2|K|/M would be 13.2 T, but no field, magnetic hardness or energy product is given as a value where μ₀M is under 0.2 T.", "The dipolar part is summed over the spin density of the run without spin–orbit coupling. It leaves out each atom's field on itself, taking an atom to be all the points that lie nearest to it.", "In its projected form, r²SCAN sees the spin density only along the direction that is being tested, so a tilt of the spins away from that direction has no exchange field.", "By the DFT code's own check, second variation's spin–orbit part may be off even in sign, through terms of higher order in the coupling or too coarse a k-mesh.", "The finest k-mesh has 6,615 points. The directions' energies are summed on it by tetrahedra, which have no smearing but converge more slowly with the k-mesh. The density, the spin and orbital moments and the elements' shares have a Gaussian smearing of 0.1 eV. The PAW data and the cutoff, of 627 eV, are the defaults of the DFT code.", "The remaining notes are on the crystal's structure and ground state.", "The magnetic order is undecided, since the lowest states are too close to rank with confidence."]}, "run_times": {"this_property": ["r²SCAN single point (16 atoms, 245 k-points, spin-polarised): 86 s on 8 vCPUs (Intel Xeon).", "NumPy and SciPy, dipolar sum over the spin density: 11 s on 8 vCPUs (Intel Xeon).", "r²SCAN single point with force-theorem magnetic anisotropy, continued from the converged state, 2 runs (16 atoms, 245 k-points, spin-polarised): 9.3 min (1,960-point k-mesh for the non-self-consistent bands) and 14 min (6,615-point k-mesh for the non-self-consistent bands) on 8 vCPUs (Intel Xeon).", "Together these used 3.4 vCPU-hours."]}}